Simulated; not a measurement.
{"formula": "TlIn4Cl5", "space_group": "I4/m", "property": "orbital make-up of the electronic states", "method": {"name": "r²SCAN+rVV10, with Löwdin's projections of the states", "program": "our DFT code", "known_error": "In our tests on 61 crystals, our DFT code and VASP agreed within 0.05 eV on a centre and 1 point on a share nine times in ten, but another choice of orbitals often changes a share by 10 to 60% of itself, and typically moves a centre by 0.1 eV, or by 0.3 for an early metal's d and 0.7 for a metal's p."}, "notes": ["Our DFT code projects the states on free atoms' orbitals, made orthogonal by Löwdin's method, and our own script averages over energy, so counts and shares are approximate.", "A shell's centre is the mean energy of the middle 80% of its filled states, over all its element's atoms, and its marks are the means around their 10% and 90% points. Its count includes its share of the bonds, so a formally empty shell has one too.", "Energies are from the valence-band top, and states are counted down to −17 eV. A shell may have gaps between its marks, so its centre is a mean and needn't be a level. Weight in a distant band can pull a mark far out, and the centre too.", "The shares of the highest filled and the lowest empty state are means over any states that are degenerate with them. Those within 0.3 eV can differ, since a flatter band nearby can outweigh that state.", "The rest of the states lies in shells that aren't named, such as most elements' outer s, or in no orbital, as between the atoms.", "These states are calculated without spin–orbit coupling, which would split In 5p and Tl 6p.", "The remaining notes are on the crystal's structure and ground state.", "Without spin–orbit coupling, the gap in r²SCAN+rVV10 of a halide of Tl or Pb is typically about 10% too narrow."], "structure": {"cell": {"a": 10.01, "c": 6.322}, "sites": [["Tl", "2a", 0, 0, 0], ["In", "8h", 0.2012, 0.399, 0], ["Cl", "2b", 0, 0, 0.5], ["Cl", "8h", 0.0931, 0.6923, 0]], "relaxed_in": "r²SCAN+rVV10", "starting_structure": "a calculated one from the Alexandria database"}, "values": {"filled_shells": {"Tl 6s": {"electrons_per_atom": 1.9, "centre_eV": -4.65, "lower_mark_eV": -6.0, "upper_mark_eV": -1.8}, "Tl 6p": {"electrons_per_atom": 0.8, "centre_eV": null, "lower_mark_eV": null, "upper_mark_eV": -2.2}, "In 5s": {"electrons_per_atom": 1.9, "centre_eV": -2.83, "lower_mark_eV": -5.3, "upper_mark_eV": -0.6}, "In 5p": {"electrons_per_atom": 0.8, "centre_eV": null, "lower_mark_eV": null, "upper_mark_eV": -2.1}, "Cl 3p": {"electrons_per_atom": 5.4, "centre_eV": -3.47, "lower_mark_eV": -5.0, "upper_mark_eV": -1.7}}, "shares_within_0.3_eV_of_the_valence_band_top_percent": {"In 5s": 51, "Cl 3p": 43, "In 5p": 3, "Tl 6s": 1, "Tl 6p": 1, "the rest": 1}, "shares_within_0.3_eV_of_the_conduction_band_bottom_percent": {"In 5p": 65, "Tl 6p": 17, "Cl 3p": 2, "In 5s": 2, "the rest": 14}, "shares_of_the_highest_filled_state_percent": {"In 5s": 52, "Cl 3p": 46, "Tl 6s": 2}, "shares_of_the_lowest_empty_state_percent": {"In 5p": 67, "Tl 6p": 18, "the rest": 15}}, "ground_state": {"method": "r²SCAN+rVV10", "program": "our DFT code", "energy_above_hull_meV_per_atom": 92, "magnetic_order": "none"}, "notes_on_the_results": {"notes": ["Part of Tl 6p lies far down, among the s bands, which pull its lower mark down to −15.6 eV, and can pull its centre too, which comes out at −5.54 eV, so neither is given as a value.", "Part of In 5p lies far down, among the s bands, which pull its lower mark down to −15.6 eV, and can pull its centre too, which comes out at −5.51 eV, so neither is given as a value."]}, "run_times": {"this_property": ["Our DFT code, r²SCAN+rVV10 single point with density of states (10 atoms, 5×5×5 k-mesh, 11×11×11 k-mesh for the density of states): 13 s on 16 vCPUs (AMD EPYC)."]}}